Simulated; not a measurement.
{"formula": "TaMo2Si6", "space_group": "C222", "property": "orbital make-up of the electronic states", "method": {"name": "r²SCAN, with Löwdin's projections of the states", "program": "our DFT code", "known_error": "In our tests on 61 crystals, our DFT code and VASP agreed within 0.05 eV on a centre and 1 point on a share nine times in ten, but another choice of orbitals often changes a share by 10 to 60% of itself, and typically moves a centre by 0.1 eV, or by 0.3 for an early metal's d and 0.7 for a metal's p."}, "notes": ["Our DFT code projects the states on free atoms' orbitals, made orthogonal by Löwdin's method, and our own script averages over energy, so counts and shares are approximate.", "A shell's centre is the mean energy of the middle 80% of its filled states, over all its element's atoms, and its marks are the means around their 10% and 90% points. Its count includes its share of the bonds, so a formally empty shell has one too.", "Energies are from the Fermi level, and states are counted down to −17 eV. A shell may have gaps between its marks, so its centre is a mean and needn't be a level. Weight in a distant band can pull a mark far out, and the centre too.", "Densities of states are of both spins, and are converged to about 5%, except beside narrow peaks and in dips. Those at the Fermi level are averaged over about 0.1 eV, so beside a steep edge they take in its tail.", "The rest of the states lies in shells that aren't named, such as most elements' outer s, or in no orbital, as between the atoms. Most metals' empty p shells aren't projected on, so their neighbours' counts and shares take in part of that weight.", "These states are calculated without spin–orbit coupling, which would split Ta 5d."], "values": {"filled_shells": {"Ta 5d": {"electrons_per_atom": 4.6, "centre_eV": -3.23, "lower_mark_eV": -8.1, "upper_mark_eV": -0.7}, "Mo 4d": {"electrons_per_atom": 5.7, "centre_eV": -3.23, "lower_mark_eV": -7.4, "upper_mark_eV": -0.8}, "Si 3p": {"electrons_per_atom": 2.6, "centre_eV": -4.96, "lower_mark_eV": -10.2, "upper_mark_eV": -2.1}}, "states_at_the_fermi_level_per_eV_per_atom": 0.25, "mean_states_per_eV_per_atom_in_ranges_from_the_fermi_level": {"−1.5 to 0 eV": 0.29, "−0.3 to 0 eV": 0.26, "0 to 0.3 eV": 0.27, "0 to 1.5 eV": 0.24}, "shares_at_the_fermi_level_percent": {"Mo 4d": 55, "Ta 5d": 22, "Si 3p": 13, "the rest": 10}, "states_at_the_fermi_level_per_eV_per_atom_of_its_element": {"Ta 5d": 0.5, "Mo 4d": 0.63, "Si 3p": 0.048}}, "structure": {"cell": {"a": 4.678, "b": 8.047, "c": 6.533}, "sites": [["Ta", "2a", 0, 0, 0], ["Mo", "4k", 0.25, 0.25, 0.6652], ["Si", "4g", 0, 0.3374, 0], ["Si", "8l", 0.2415, 0.418, 0.3348]], "relaxed_in": "r²SCAN", "starting_structure": "a calculated one from the Alexandria database"}, "ground_state": {"method": "r²SCAN", "program": "our DFT code", "energy_above_hull_meV_per_atom": 39, "magnetic_order": "none"}, "notes_on_the_results": {"notes": ["Within 1.5 eV of the Fermi level the density of states, per eV and atom and averaged over about 0.1 eV, is highest (0.74) at the upper end of that range. Within 1.5 eV of the Fermi level it is lowest (0.026) at +0.70 eV."]}, "run_times": {"this_property": ["Our DFT code, r²SCAN single point with density of states (9 atoms, 486 k-points, 2,560-point k-mesh for the density of states): 28 s on 16 vCPUs (AMD EPYC)."]}}